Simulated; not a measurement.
{"formula": "FeF4", "space_group": "P2_1/c", "property": "lattice thermal conductivity", "of": {"temperature_K": 300}, "method": {"name": "the phonons' Boltzmann equation with three-phonon, four-phonon and isotope scattering but none by spins, and wave-like tunnelling between branches, on forces from r²SCAN+U+rVV10", "program": "The DFT code, phono3py 4.13 and FourPhonon 1.3, with our own scripts for the force constants", "known_error": "In our test of r²SCAN+rVV10 near 300 K on 14 crystals of layers or chains, and none of molecules, it was typically a factor of 1.4 from the measured value, and mostly too high. None of those was a metal or a magnet, or held hydrogen."}, "notes": ["The conductivity is a mean over directions, for the perfect lattice as it is at 0 K, whether or not that survives to this temperature.", "The force constants were fitted to the forces in 70 randomly displaced supercells, with Born charges found by perturbation theory with PBEsol+U, on the crystal as relaxed in that, with a U of 3.5 eV on Fe.", "Across weak bonds the value is the least sure: in three layered crystals, other random supercells moved it by 11 to 24%, and the ratio of the best direction to the worst by up to 37%.", "The forces are those of the antiferromagnetic state that was calculated, at 0 K. Heat that the spins carry is left out, and so is their scattering of phonons. That scattering would lower the lattice's part, above all where the spins are disordered. In our test at 300 K, MnF₂, MnO and MnTe, and NiO and Fe₂O₃ with a U, came out at 0.7 to 1.4 times their measured conductivities, but Cr₂O₃ at 3.4 times.", "The strongest bonds set the cubic forces' share, which says little of a loosely held atom.", "The carriers' medians are weighted by the heat that each mode carries, and that of the free path needn't be the product of the other two. These medians follow whichever modes still carry the heat, so more scattering can raise them.", "The carriers' speed along a direction is only its part that way, and the figures that name no direction are of the mean.", "Branches are counted from the lowest at each wavevector.", "The phonons' mesh has 891 wavevectors, and a listed mode's share of the heat is that of all its equivalent wavevectors together. The modes nearest Γ also stand for the longer waves that the mesh misses, so their shares, and those of the lowest frequencies, depend on the mesh. The four-phonon rates are sampled at random, so the lifetime and share of a mode that is scattered mostly that way can be far off.", "Tunnelling between branches is in the conductivity, and is left out of the shares of the heat and of the medians.", "An element's sites are numbered in the order in which the structure lists them.", "The heat capacity and the diffusivity too are the vibrations' alone.", "Wavevectors q are in the reciprocal axes of the conventional cell.", "The remaining notes are on the crystal's structure and ground state.", "In our tests on five chlorides and bromides, the gap in r²SCAN with a U was up to 1.5 eV too narrow. We have tested no fluoride, whose gap may be several eV too narrow.", "r²SCAN+U+rVV10 can choose the wrong magnetic order, or give one to a crystal that really has none."], "caution": "Some of these results are doubtful; see the notes after them.", "structure": {"cell": {"a": 5.21, "b": 4.844, "c": 5.301, "beta": 117.88}, "sites": [["Fe", "2a", 0, 0, 0], ["F", "4e", 0.125, 0.1912, 0.3479], ["F", "4e", 0.3374, 0.644, 0.6275]], "relaxed_in": "r²SCAN+U+rVV10 (U = 2.5 eV on Fe)", "starting_structure": "a calculated one from the Open Quantum Materials Database"}, "values": {"conductivity_W_per_m_K": 2.8, "conductivity_by_axis_W_per_m_K": {"a": 1.6, "b": 3.3, "c": 4.2}, "principal_conductivities_W_per_m_K": [0.96, 3.3, 4.2], "isotopically_pure_conductivity_W_per_m_K": 2.8, "conductivity_in_100_nm_grains_W_per_m_K": 2.5, "conductivity_by_axis_within_one_100_nm_grain_W_per_m_K": {"a": 1.4, "b": 2.9, "c": 3.9}, "frequency_below_which_heat_is_carried_in_100_nm_grains_cm-1": {"50%": 73, "90%": 383}, "percent_of_heat_by_the_lowest_three_branches_in_100_nm_grains": 59, "lattice_thermal_diffusivity_mm2_per_s": 1.0, "isochoric_heat_capacity_MJ_per_m3_K": 2.82, "heat_carriers": {"median_free_path_nm": 6.2, "median_speed_km_per_s": 2.4, "median_lifetime_ps": 2.6, "percent_of_heat_capacity_that_carries_half_the_heat": 3.0}, "heat_carriers_along_the_best_direction": {"median_speed_km_per_s": 2.1, "median_lifetime_ps": 2.2, "percent_of_heat_capacity_that_carries_half_the_heat": 2.6}, "heat_carriers_along_the_worst_direction": {"median_speed_km_per_s": 1.7, "median_lifetime_ps": 6.7, "percent_of_heat_capacity_that_carries_half_the_heat": 0.3}, "frequency_below_which_heat_is_carried_cm-1": {"50%": 65, "90%": 364}, "percent_of_heat_by_frequency_cm-1": {"0 to 50": 34, "50 to 100": 31, "100 to 150": 9, "150 to 200": 4, "200 to 250": 4, "250 to 300": 5, "300 to 350": 2, "350 to 400": 3, "400 to 450": 3, "450 to 500": 2, "over 500": 3}, "percent_of_heat_by_branch": {"1": 21, "2": 25, "3": 18, "4": 5, "5": 3, "6": 2, "7 to 30": 26}, "modes_that_carry_the_most_heat": [{"branch": 3, "at": "q = (0, 1/11, 0)", "equivalent_wavevectors": 2, "frequency_cm-1": 26, "speed_km_per_s": 4.0, "lifetime_ps": 28, "percent_of_heat": 2.4}, {"branch": 2, "at": "q = (1/9, 1/11, 0)", "equivalent_wavevectors": 4, "frequency_cm-1": 29, "speed_km_per_s": 3.6, "lifetime_ps": 13, "percent_of_heat": 1.8}, {"branch": 2, "at": "q = (1/9, 0, −1/9)", "equivalent_wavevectors": 2, "frequency_cm-1": 29, "speed_km_per_s": 3.6, "lifetime_ps": 19, "percent_of_heat": 1.5}, {"branch": 2, "at": "q = (0, 0, 1/9)", "equivalent_wavevectors": 2, "frequency_cm-1": 29, "speed_km_per_s": 3.7, "lifetime_ps": 17, "percent_of_heat": 1.5}, {"branch": 3, "at": "q = (1/9, 0, 0)", "equivalent_wavevectors": 2, "frequency_cm-1": 26, "speed_km_per_s": 3.1, "lifetime_ps": 17, "percent_of_heat": 1.1}, {"branch": 3, "at": "q = (0, 0, 1/9)", "equivalent_wavevectors": 2, "frequency_cm-1": 34, "speed_km_per_s": 4.4, "lifetime_ps": 8.0, "percent_of_heat": 1.0}, {"branch": 2, "at": "q = (0, 1/11, 0)", "equivalent_wavevectors": 2, "frequency_cm-1": 25, "speed_km_per_s": 3.8, "lifetime_ps": 14, "percent_of_heat": 1.0}, {"branch": 3, "at": "q = (1/9, 1/11, 0)", "equivalent_wavevectors": 4, "frequency_cm-1": 34, "speed_km_per_s": 3.2, "lifetime_ps": 8.9, "percent_of_heat": 1.0}], "heat_capacity_weighted_anharmonic_linewidth_percent_of_frequency": 4.2, "cubic_forces_at_classical_thermal_displacements_percent_of_harmonic": 18, "four_phonon_percent_of_heat_carrying_phonons_scattering": 18, "tunnelling_percent_of_conductivity": 14}, "ground_state": {"method": "r²SCAN+U+rVV10", "program": "dft", "energy_above_hull_meV_per_atom": 27, "magnetic_order": "antiferromagnetic"}, "notes_on_the_results": {"notes": ["The direction of the lowest principal value lies 2° from the normal to b and c.", "The conductivity would be 23% higher without four-phonon scattering, and 2% lower in the relaxation-time approximation.", "Our own correction for the longest sound waves, which phono3py's mesh samples poorly, gives 7% of the conductivity.", "The grains' walls are taken to scatter every phonon. The conductivity in grains includes 0.40 W/(m K) of tunnelling, which was calculated again with the walls' scattering added to the modes' widths. The values by axis within one grain include tunnelling.", "Tunnelling isn't calculated again for the mean values without four-phonon scattering and with one isotope of each element, but is held at 0.40 W/(m K).", "By the fitted force constants, the lowest optical mode at Γ is 66 cm⁻¹, with 100% of its kinetic energy on F (66% on F1 and 34% on F2); and the lowest mode of the waves that double the cell, at q = (1/2, 0, 0), is 40 cm⁻¹, moving the atoms mostly along c, with 56% of its kinetic energy on F (29% on F1 and 27% on F2) and 44% on Fe. A mode can be low because its atoms are heavy, so these shares needn't show which atom is held most loosely.", "At 300 K its phonons are strongly damped. Heat then also shifts their frequencies, which is left out, and can change the value by a third or more.", "A separate calculation of its harmonic spectrum, by frozen waves, found no imaginary mode at its own wavevectors."]}, "run_times": {"this_property": ["Drawing of randomly displaced supercells: 2 s on 4 vCPUs (AMD EPYC).", "r²SCAN+U+rVV10 single point, 74 runs (spin-polarised): from 19 s (60 atoms, 8 k-points) to 98 s (100 atoms, 12 k-points) on 16 vCPUs (AMD EPYC), summing to 58 min.", "PBEsol+U single point, 4 runs (20 atoms, spin-polarised): from 9 s (18 k-points, light settings) to 15 s (48 k-points) on 4 vCPUs (AMD EPYC), summing to 45 s.", "PBEsol+U search for the lowest filling of the orbitals, 2 runs (20 atoms, spin-polarised, light settings): 6 s (8 k-points) and 7 s (12 k-points) on 4 vCPUs (AMD EPYC).", "PBEsol+U relaxation, 3 runs (20 atoms, spin-polarised): from 10 s (40 k-points, 2 steps) to 25 s (48 k-points, 15 steps) on 16 vCPUs (AMD EPYC), summing to 50 s.", "PBEsol+U single point with band energies, 3 runs (20 atoms, 128 k-points, spin-polarised): from 16 s (bands at 36 k-points) to 21 s (bands at 93 k-points) on 16 vCPUs (AMD EPYC), summing to 53 s.", "PBEsol+U DFPT permittivity and Born charges with their ground state (20 atoms, 60 k-points, further k-points of its own for the field's response, spin-polarised): 39 s on 16 vCPUs (AMD EPYC).", "phono3py and FourPhonon, phonon Boltzmann transport with three-phonon scattering and randomly sampled four-phonon processes, after a fit of force constants to given forces (10 atoms, 891 three-phonon q-points): 5.2 min on 16 vCPUs (AMD EPYC).", "Together these used 17 vCPU-hours."]}}